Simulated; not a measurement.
{"series": "XPS lines: Interstitial O at the interface, for amorphous ZrO₂ between electrodes, by the electrode", "what_changes": "the electrode. The atom with the hole differs too, as each member says", "about": "These values are gathered from the members' own records, and the series may have further members that aren't given here. A pair of members is compared in the methods that have both. The methods disagree on it if two put it in opposite orders, each by more than any stated margin, and it's otherwise too close to tell if one is within that margin. Signs are counted likewise. A percentage is null where the mean size is within the margin. Agreement between methods doesn't show that they're right.", "quantities": [{"quantity": "the added atom's O 1s binding energy from the Fermi level, in eV", "methods_and_checks": ["XPS binding energies by ΔSCF in VASP 6.6.1, with plane waves to 420 eV and PAW potentials, in the meta-GGA r²SCAN, the meta-GGA LAK and the GGA PBEsol, each self-consistent. A binding energy is the total energy with one core electron taken from one atom, less the ground state's, with the atoms held. The valence electrons relax about the hole. The hole is spherical and has no spin, and the other core electrons are frozen, so there are no multiplets, spin–orbit splittings, satellites or widths. The structures were relaxed beforehand in our DFT code's r²SCAN. The runs have the one k-point (¼, ¼, 0), 0.2 eV of Gaussian smearing and no spin. The electron goes to the Fermi level, so the cell stays neutral. The hole's periodic images are removed by this study's own model of a Gaussian charge between grounded plates, with the oxide's calculated optical permittivity. The metal's electrons screen the hole, partly on its own atom, whose gain is counted in the bands within about 1 eV of the Fermi level. Holes are made only in the metal and within about 5.5 Å of it, since in so small a cell a further one and its images can pull the oxide's conduction band down to the Fermi level. The defect has the lowest form that a search found near its site, from starts that were built by rule or proposed by learned potentials. It's named as it was built, and its bonds show what it became. Only a few of the added and near atoms have a hole. Most near ones were picked for a bond to an added atom or for the largest change of their potential in our DFT code, so they aren't typical. The Fermi level sets its charge. Its own images are removed by that model too, with the static permittivity and a charge that is fitted to the far atoms' levels. Each binding energy is calculated as a difference from the same line in a gas, and put on an absolute scale by the measured O 1s at 539.9 eV in H₂O (as given in Huang, J. Chem. Theory Comput., 20, 7990, 2024). A shift uses no measured value. Against measurements, this study's HSE06 values (r²SCAN's at metals) were off on average by 0.32 eV (28.4%) in 55 shifts of atoms at interfaces or defects (with the right sign in 50 of the 51 of 0.3 eV or more), 0.33 eV (12.1%) in 16 shifts between layers (with the right sign in 16 of the 16 of 0.3 eV or more) and 0.42 eV (42% of a typical shift of 1 eV) in 38 lines counted from another element's or from a metal's Fermi level. Our marks are 25% with nine right signs in ten for each of the first two groups, and 0.5 eV for the third. By those, the first misses. Without GeO₂'s values, whose miss led us to change Ge's PAW file, the first group was 0.29 eV (26.6%) off, and the first misses. 49 more measured values have no calculated one. A measured peak's assignment to a bonding is itself often inferred, and some were measured on another shell, as Ga's and Ge's 3d. Of the shifts in the first two groups, O's 12 were 0.50 eV (32.1%) off. As a test of the frozen core, HSE06's shifts between gas molecules were set against all-electron ΔSCF in PySCF: O 1s was, on average over 15 shifts, 0.02 eV (1%) off. Each value is one atom's, in one small model, and atoms of one bonding differ by a few tenths of an eV in a glass. The core is frozen but for the hole."], "members": [{"member": "TiN(001) with 5.2 more O per nm²: interstitial O, 1.7 Å into the amorphous ZrO₂ from the electrode's outer plane at interface 2: O299, added, with bonds to two Ti and one Zr", "note": "With the defect, O230 lies 1.4 Å from its own site in the clean stack; 14 bonds beyond the defect's own atoms have formed or broken, so the changes include a rearrangement of the stack.", "r²SCAN": 529.6, "LAK": 529.57, "PBEsol": 529.75}, {"member": "TiN(001) with 5.2 more O per nm²: interstitial O, 1.9 Å into the amorphous ZrO₂ from the electrode's outer plane at interface 1: O299, added, with bonds to two Ti and two Zr", "note": "With the defect, 9 bonds beyond the defect's own atoms have formed or broken, so the changes include a rearrangement of the stack.", "r²SCAN": 529.64, "LAK": 529.59, "PBEsol": 529.8}], "agreement": {"margin": 0.1, "all methods": {"on_each_member's_sign": {"agree": 2, "disagree": 0}, "on_each_pair's_order": {"agree": 0, "disagree": 0, "too_close_to_tell": 1}}, "LAK against r²SCAN": {"on_each_member's_sign": {"agree": 2, "disagree": 0}, "on_each_pair's_order": {"agree": 0, "disagree": 0, "too_close_to_tell": 1}, "mean_difference": -0.04, "mean_absolute_difference_as_percent_of_the_mean_size": 0.0, "mean_absolute_difference_in_changes_between_members_as_percent_of_their_mean_size": null}, "PBEsol against r²SCAN": {"on_each_member's_sign": {"agree": 2, "disagree": 0}, "on_each_pair's_order": {"agree": 0, "disagree": 0, "too_close_to_tell": 1}, "mean_difference": 0.155, "mean_absolute_difference_as_percent_of_the_mean_size": 0.0, "mean_absolute_difference_in_changes_between_members_as_percent_of_their_mean_size": null}}}, {"quantity": "the change that the defect makes in an atom's Ti 2p binding energy, in eV", "methods_and_checks": ["XPS binding energies by ΔSCF in VASP 6.6.1, with plane waves to 420 eV and PAW potentials, in the meta-GGA r²SCAN, the meta-GGA LAK and the GGA PBEsol, each self-consistent. A binding energy is the total energy with one core electron taken from one atom, less the ground state's, with the atoms held. The valence electrons relax about the hole. The hole is spherical and has no spin, and the other core electrons are frozen, so there are no multiplets, spin–orbit splittings, satellites or widths. The structures were relaxed beforehand in our DFT code's r²SCAN. The runs have the one k-point (¼, ¼, 0), 0.2 eV of Gaussian smearing and no spin. The electron goes to the Fermi level, so the cell stays neutral. The hole's periodic images are removed by this study's own model of a Gaussian charge between grounded plates, with the oxide's calculated optical permittivity. The metal's electrons screen the hole, partly on its own atom, whose gain is counted in the bands within about 1 eV of the Fermi level. Holes are made only in the metal and within about 5.5 Å of it, since in so small a cell a further one and its images can pull the oxide's conduction band down to the Fermi level. The defect has the lowest form that a search found near its site, from starts that were built by rule or proposed by learned potentials. It's named as it was built, and its bonds show what it became. Only a few of the added and near atoms have a hole. Most near ones were picked for a bond to an added atom or for the largest change of their potential in our DFT code, so they aren't typical. The Fermi level sets its charge. Its own images are removed by that model too, with the static permittivity and a charge that is fitted to the far atoms' levels. Each binding energy is calculated as a difference from the same line in a gas, and put on an absolute scale by the measured Ti 2p₃/₂ at 465.4 eV in TiCl₄ (as given in Kahk, Faraday Discuss., 236, 364, 2022). A shift uses no measured value. Against measurements, this study's HSE06 values (r²SCAN's at metals) were off on average by 0.32 eV (28.4%) in 55 shifts of atoms at interfaces or defects (with the right sign in 50 of the 51 of 0.3 eV or more), 0.33 eV (12.1%) in 16 shifts between layers (with the right sign in 16 of the 16 of 0.3 eV or more) and 0.42 eV (42% of a typical shift of 1 eV) in 38 lines counted from another element's or from a metal's Fermi level. Our marks are 25% with nine right signs in ten for each of the first two groups, and 0.5 eV for the third. By those, the first misses. Without GeO₂'s values, whose miss led us to change Ge's PAW file, the first group was 0.29 eV (26.6%) off, and the first misses. 49 more measured values have no calculated one. A measured peak's assignment to a bonding is itself often inferred, and some were measured on another shell, as Ga's and Ge's 3d. As a test of the frozen core, HSE06's shifts between gas molecules were set against all-electron ΔSCF in PySCF: Ti 2p was, in one shift, 0.29 eV (7%) too large. Each value is one atom's, in one small model, and atoms of one bonding differ by a few tenths of an eV in a glass. The core is frozen but for the hole."], "members": [{"member": "TiN(001) with 5.2 more O per nm²: interstitial O, 1.7 Å into the amorphous ZrO₂ from the electrode's outer plane at interface 2: Ti25, bonded to the added O, with bonds to four N and three O", "note": "With the defect, O230 lies 1.4 Å from its own site in the clean stack; 14 bonds beyond the defect's own atoms have formed or broken, so the changes include a rearrangement of the stack.", "r²SCAN": 0.28, "LAK": 0.29, "PBEsol": 0.25}, {"member": "TiN(001) with 5.2 more O per nm²: interstitial O, 1.9 Å into the amorphous ZrO₂ from the electrode's outer plane at interface 1: Ti123, bonded to the added O, with bonds to five N and two O", "note": "With the defect, 9 bonds beyond the defect's own atoms have formed or broken, so the changes include a rearrangement of the stack.", "r²SCAN": 0.29, "LAK": 0.3, "PBEsol": 0.25}], "agreement": {"margin": 0.1, "all methods": {"on_each_member's_sign": {"agree": 2, "disagree": 0}, "on_each_pair's_order": {"agree": 0, "disagree": 0, "too_close_to_tell": 1}}, "LAK against r²SCAN": {"on_each_member's_sign": {"agree": 2, "disagree": 0}, "on_each_pair's_order": {"agree": 0, "disagree": 0, "too_close_to_tell": 1}, "mean_difference": 0.01, "mean_absolute_difference_as_percent_of_the_mean_size": 3.5, "mean_absolute_difference_in_changes_between_members_as_percent_of_their_mean_size": null}, "PBEsol against r²SCAN": {"on_each_member's_sign": {"agree": 2, "disagree": 0}, "on_each_pair's_order": {"agree": 0, "disagree": 0, "too_close_to_tell": 1}, "mean_difference": -0.035, "mean_absolute_difference_as_percent_of_the_mean_size": 12.3, "mean_absolute_difference_in_changes_between_members_as_percent_of_their_mean_size": null}}}, {"quantity": "the change that the defect makes in an atom's Zr 3d binding energy, in eV", "methods_and_checks": ["XPS binding energies by ΔSCF in VASP 6.6.1, with plane waves to 420 eV and PAW potentials, in the meta-GGA r²SCAN, the meta-GGA LAK and the GGA PBEsol, each self-consistent. A binding energy is the total energy with one core electron taken from one atom, less the ground state's, with the atoms held. The valence electrons relax about the hole. The hole is spherical and has no spin, and the other core electrons are frozen, so there are no multiplets, spin–orbit splittings, satellites or widths. The structures were relaxed beforehand in our DFT code's r²SCAN. The runs have the one k-point (¼, ¼, 0), 0.2 eV of Gaussian smearing and no spin. The electron goes to the Fermi level, so the cell stays neutral. The hole's periodic images are removed by this study's own model of a Gaussian charge between grounded plates, with the oxide's calculated optical permittivity. The metal's electrons screen the hole, partly on its own atom, whose gain is counted in the bands within about 1 eV of the Fermi level. Holes are made only in the metal and within about 5.5 Å of it, since in so small a cell a further one and its images can pull the oxide's conduction band down to the Fermi level. The defect has the lowest form that a search found near its site, from starts that were built by rule or proposed by learned potentials. It's named as it was built, and its bonds show what it became. Only a few of the added and near atoms have a hole. Most near ones were picked for a bond to an added atom or for the largest change of their potential in our DFT code, so they aren't typical. The Fermi level sets its charge. Its own images are removed by that model too, with the static permittivity and a charge that is fitted to the far atoms' levels. Each binding energy is calculated as a difference from the same line in a gas. A shift uses no measured value. Against measurements, this study's HSE06 values (r²SCAN's at metals) were off on average by 0.32 eV (28.4%) in 55 shifts of atoms at interfaces or defects (with the right sign in 50 of the 51 of 0.3 eV or more), 0.33 eV (12.1%) in 16 shifts between layers (with the right sign in 16 of the 16 of 0.3 eV or more) and 0.42 eV (42% of a typical shift of 1 eV) in 38 lines counted from another element's or from a metal's Fermi level. Our marks are 25% with nine right signs in ten for each of the first two groups, and 0.5 eV for the third. By those, the first misses. Without GeO₂'s values, whose miss led us to change Ge's PAW file, the first group was 0.29 eV (26.6%) off, and the first misses. 49 more measured values have no calculated one. A measured peak's assignment to a bonding is itself often inferred, and some were measured on another shell, as Ga's and Ge's 3d. As a test of the frozen core, HSE06's shifts between gas molecules were set against all-electron ΔSCF in PySCF: Zr 3d was, in one shift, 0.09 eV (4%) too large. Each value is one atom's, in one small model, and atoms of one bonding differ by a few tenths of an eV in a glass. The core is frozen but for the hole."], "members": [{"member": "TiN(001) with 5.2 more O per nm²: interstitial O, 1.7 Å into the amorphous ZrO₂ from the electrode's outer plane at interface 2: Zr226, bonded to the added O, with bonds to seven O", "note": "With the defect, O230 lies 1.4 Å from its own site in the clean stack; 14 bonds beyond the defect's own atoms have formed or broken, so the changes include a rearrangement of the stack. In r²SCAN and LAK the hole on Zr226 in the clean stack takes much of an electron from the metal, so its line is a well-screened state's, up to about 1 eV under the poorly screened one.", "r²SCAN": -0.26, "LAK": -0.25, "PBEsol": -0.26}, {"member": "TiN(001) with 5.2 more O per nm²: interstitial O, 1.9 Å into the amorphous ZrO₂ from the electrode's outer plane at interface 1: Zr266, bonded to the added O, with bonds to eight O", "note": "With the defect, 9 bonds beyond the defect's own atoms have formed or broken, so the changes include a rearrangement of the stack.", "PBEsol": 0.23}]}]}